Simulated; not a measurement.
{"formula": "Na5SrTaP4", "space_group": "Cc", "property": "spin–orbit splittings at the band edges", "method": {"name": "r²SCAN with spin–orbit coupling", "program": "dft", "known_error": "In our tests on 11 semiconductors with no atom heavier than tellurium, r²SCAN's split-off energies were typically 5% under the measured ones (in Carrier and Wei, arXiv:cond-mat/0403409), while its gaps are usually too narrow, and its spin splittings have had only one test against measurement (Sakano et al., arXiv:1205.3005)."}, "notes": ["The bands, and so the gap, were made self-consistent with spin–orbit coupling, with no atom moved.", "Coordinates of k are in the reciprocal axes of the conventional cell.", "The remaining notes are on the crystal's structure and ground state.", "The gap in r²SCAN is typically 20 to 30% too narrow, by our tests."], "structure": {"cell": {"a": 9.302, "b": 16.073, "c": 7.355, "beta": 90.25}, "sites": [["Na", "4a", 0, 0.0329, 0], ["Na", "4a", 0.0118, 0.3608, 0.3367], ["Na", "4a", 0.2286, 0.4312, 0.8167], ["Na", "4a", 0.2874, 0.0708, 0.3452], ["Na", "4a", 0.3035, 0.2682, 0.5015], ["Sr", "4a", 0.2082, 0.2351, 0.0067], ["Ta", "4a", 0.009, 0.1647, 0.6126], ["P", "4a", 0.0038, 0.1685, 0.2885], ["P", "4a", 0.0042, 0.3068, 0.7177], ["P", "4a", 0.2182, 0.0962, 0.723], ["P", "4a", 0.2939, 0.4028, 0.2091]], "relaxed_in": "r²SCAN", "starting_structure": "a calculated one from the Materials Project"}, "values": {"r²SCAN_gap_without_the_coupling_eV": 1.65, "r²SCAN_gap_with_the_coupling_eV": 1.64, "valence_top_at": "near k = (0.21, 0.38, 0.42)", "conduction_bottom_at": "Γ", "valence_spin_splitting_meV": 6, "conduction_spin_splitting_meV": 0, "conduction_spin_splitting_coefficient_α_eV_Å": 0.07}, "ground_state": {"method": "r²SCAN", "program": "dft", "energy_above_hull_meV_per_atom": 0, "magnetic_order": "none"}, "notes_on_the_results": {"notes": ["Without the coupling, neither edge is a threefold level that lies clear of the other bands, so no split-off energy is given.", "Spins at the valence edge: the band's two branches lie 5.8 meV apart. The edge is a valley away from the k-points at which time reversal makes them meet, so it has no linear coefficient.", "Spins at the conduction edge: the band's two branches lie within 1 meV of each other. Near Γ they part by 2αk, with a linear coefficient α of 0.07 eV Å along [1 0 2] and next to nothing across it. The spins keep mostly to one axis, along [0 1 0]. Their component along it makes up 95% of their squared length, with each direction of k weighted by its splitting squared. Rashba's pattern makes up 70% of the spins' squared length, with the same weights."]}, "run_times": {"this_property": ["r²SCAN+SOC single point with band energies (22 atoms, 3×3×3 k-mesh, with a search for the band edges over many further k-points): 4.2 min on 16 vCPUs (Intel Xeon)."]}}